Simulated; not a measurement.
{"material": "amorphous SiO₂/largely crystalline HfO₂ with an oxide layer of 50% La and 50% Li", "family": "dipole layers between amorphous silica and largely crystalline hafnia", "design": {"dopant": "La", "codopant": "Li", "share": 50}, "added_cations_1e14_per_cm2": {"La": 3.63, "Li": 3.63}, "method": "Learned potentials made this structure. NEP89 quenched the two films, and PET-MAD relaxed them, and then, with every mass set to 25 u, melted the middle of the stack at 5000 K, held it at 3200 K for 4.5 ps, cooled it to 1400 K in 9 ps and then to 100 K, and relaxed it. r²SCAN at 500 eV (PAW, Γ point, dipole correction) then relaxed it for up to 12 steps, towards 0.12 eV/Å. Atoms tagged 0 stayed where the potentials put them, and those tagged 2 moved as one body. The undoped stacks' and crystalline oxides' values were calculated beforehand in the DFT code, with the same PAW files. A threshold shift is the vacuum step of a blank, which is the same stack with a layer of HfO₂, less this stack's.", "check_against_measurements": "This method missed its check: for six elements, differences between mean shifts were 0.32 V off, where 0.25 was allowed and predicting no change gives 0.44. That supports a large change's direction, and not its size. The other quantities are unchecked. No measured shift was compared for Li.", "limits": "There is no silicon channel, gate metal or fixed charge, and the layer was put at the interface by hand. The potentials have no explicit long-range electrostatics. PET-MAD's energies favour large dipoles more than r²SCAN's do, so it probably exaggerates differences between layers. The slab's free faces can set its gap. The melt's height is fixed by an assumed volume for each oxide, which the added thickness mostly repeats.", "note": "This is one small glass. Its step scatters from glass to glass by 0.6 to 1.2 V, depending on the layer, so only the mean of many is a prediction. A state's shares are as the DFT code divides it among the atoms, and another division would give other shares.", "zero_of_the_shifts": "The blank only adds HfO₂ to HfO₂, which should shift nothing, yet its vacuum step lies 0.26 ± 0.05 V from that of the stack with no layer, for an unknown cause. So the zero of these shifts is unsure by about that much, and those from the blank were mostly more negative than the measured ones.", "threshold_shift_of_all_cells_V": {"mean": -0.989, "standard_error": 0.079, "cells": 128, "mean_from_the_stack_with_no_layer": -0.724}, "r2SCAN": {"vacuum_step_hafnia_less_silica_eV": -1.13, "slab_gap_eV": 4.096, "highest_filled_state_shares": {"Si": 0.02, "O": 0.95, "Hf": 0.0, "Li": 0.0, "La": 0.03}, "lowest_empty_state_shares": {"Si": 0.0, "O": 0.09, "Hf": 0.06, "Li": 0.0, "La": 0.85}, "threshold_shift_V": -0.486, "largest_force_left_eV_per_angstrom": 0.29, "dopants": {"La": {"effective_coordination_number": 4.51, "oxygen_bond_angstrom": 2.412, "share_of_its_oxygens_on_Si": 0.68, "share_of_its_oxygens_on_Hf": 0.58}, "Li": {"effective_coordination_number": 3.09, "oxygen_bond_angstrom": 1.977, "share_of_its_oxygens_on_Si": 0.46, "share_of_its_oxygens_on_Hf": 0.54}}, "Si_O_Si_bridges": 39, "oxygens_on_one_Si": 18, "O_O_bonds": 0}, "structure_from_the_learned_potentials": {"cell_angstrom": [10.5, 10.5, 28.0], "elements": "Si O Si O O O O O O Si O O O O Si Si O Si O Si O O O O Si O Si Si O O Si O O Si Si Si O O O Si O Si O O O Si Si Si Si O O O O O O O O O O O Si Si O O Si O O Si O O O O Hf O O O O O O O O O O O Hf Hf Hf O Hf O O O O O Hf Hf O O Hf O Hf O O O Hf O O O O Hf Hf O O Hf O O O O Hf Hf O O Hf Hf O O Hf O O Hf O O O Hf Hf O O O Hf O Hf O Hf O Li La O O O La Li Li Li O O La O O O La", "tags": "1110101011001010111000011000011000001001101011011110011011100010000111001111212221121112122211122121222212112221222121112112111221111221122122221111111111111111", "positions_angstrom": [[6.179, 3.156, 10.945], [2.109, 2.546, 10.164], [3.694, 0.641, 14.119], [9.895, 1.526, 5.973], [5.441, 6.845, 11.54], [2.95, 8.216, 5.251], [6.834, 5.692, 14.157], [3.954, 6.67, 8.676], [2.419, 7.063, 13.55], [0.882, 0.228, 14.513], [7.539, 0.433, 5.204], [5.524, 9.154, 5.176], [0.358, 5.209, 12.97], [8.316, 4.594, 7.617], [7.283, 0.191, 11.314], [4.426, 3.384, 8.499], [3.647, 2.031, 14.904], [7.142, 4.794, 8.736], [8.67, 0.415, 12.164], [0.412, 2.685, 6.516], [1.203, 8.597, 7.162], [1.874, 0.763, 8.14], [1.94, 2.366, 6.1], [6.967, 6.289, 9.229], [0.911, 6.729, 13.05], [10.326, 4.081, 5.951], [7.068, 9.426, 5.646], [8.041, 10.284, 8.246], [0.317, 2.795, 8.145], [5.731, 8.488, 9.606], [10.162, 1.088, 11.898], [9.375, 7.399, 7.196], [2.1, 6.208, 6.745], [9.219, 7.242, 5.579], [4.06, 9.236, 5.906], [2.875, 1.327, 6.95], [0.559, 0.148, 12.906], [3.12, 4.274, 8.17], [8.546, 5.795, 5.254], [6.52, 7.323, 10.437], [3.736, 0.65, 12.534], [1.636, 7.568, 5.972], [7.665, 10.271, 9.8], [5.764, 4.244, 8.146], [7.387, 3.897, 10.111], [5.843, 4.392, 13.904], [8.265, 1.59, 6.082], [4.248, 8.269, 8.93], [0.346, 6.695, 10.171], [4.78, 3.05, 10.098], [6.596, 1.666, 11.289], [0.289, 7.352, 5.046], [3.415, 0.221, 5.907], [9.71, 5.591, 10.348], [3.254, 8.868, 10.028], [9.588, 9.929, 7.91], [7.898, 7.608, 11.231], [6.375, 9.797, 12.283], [8.075, 1.334, 16.298], [7.849, 1.303, 7.66], [10.303, 8.498, 7.96], [2.657, 5.803, 8.22], [1.426, 5.895, 9.252], [7.112, 9.356, 7.278], [8.732, 4.411, 6.073], [4.313, 8.902, 7.457], [8.168, 8.371, 5.045], [1.124, 1.747, 9.263], [10.141, 2.584, 12.505], [10.422, 8.073, 9.474], [4.19, 2.051, 7.596], [7.878, 3.098, 5.58], [3.092, 6.203, 15.232], [4.386, 4.796, 14.438], [0.829, 5.983, 19.145], [4.693, 7.542, 15.593], [0.821, 4.176, 22.954], [6.307, 7.073, 17.891], [4.323, 4.177, 22.954], [0.822, 9.426, 22.955], [9.574, 1.767, 20.945], [4.349, 5.568, 19.348], [4.882, 10.182, 14.748], [7.823, 9.424, 22.954], [4.126, 9.444, 16.671], [3.09, 3.293, 16.328], [6.646, 6.899, 15.944], [4.324, 9.425, 22.954], [0.298, 3.54, 14.177], [6.073, 9.742, 21.135], [6.071, 1.769, 20.945], [9.574, 9.742, 21.134], [1.669, 2.797, 17.577], [0.022, 1.015, 10.294], [2.641, 1.547, 18.77], [2.572, 8.275, 22.525], [4.319, 6.985, 22.892], [1.021, 0.393, 19.327], [9.574, 3.025, 22.527], [5.745, 10.328, 17.272], [4.323, 5.61, 21.424], [7.825, 4.176, 22.955], [7.825, 6.984, 22.895], [4.324, 1.735, 22.902], [7.64, 3.265, 16.166], [2.572, 4.494, 21.136], [9.926, 8.562, 17.992], [7.916, 8.374, 15.433], [9.574, 4.489, 21.132], [6.073, 3.025, 22.528], [9.574, 8.274, 22.526], [7.939, 5.603, 19.332], [0.823, 6.983, 22.899], [4.324, 0.363, 21.429], [2.567, 7.021, 20.941], [4.32, 0.464, 19.413], [0.824, 1.734, 22.9], [2.728, 0.114, 17.344], [6.175, 5.103, 18.55], [10.164, 7.867, 15.933], [2.575, 1.772, 20.947], [7.714, 0.422, 19.252], [9.528, 6.753, 18.751], [2.573, 3.027, 22.529], [4.313, 2.568, 17.86], [10.382, 9.895, 15.503], [2.728, 6.445, 18.491], [6.074, 4.493, 21.137], [6.074, 7.018, 20.943], [6.018, 1.328, 18.654], [1.617, 7.193, 16.415], [6.463, 4.94, 16.578], [9.226, 3.92, 15.23], [7.824, 0.36, 21.427], [0.822, 5.612, 21.425], [0.825, 1.768, 14.973], [1.858, 4.484, 15.105], [7.823, 1.734, 22.897], [0.824, 0.362, 21.428], [9.111, 6.379, 16.829], [7.825, 5.609, 21.425], [9.576, 7.018, 20.943], [6.073, 8.275, 22.525], [2.574, 9.746, 21.138], [5.643, 8.118, 19.333], [7.254, 10.402, 14.604], [3.433, 5.246, 17.038], [0.949, 7.286, 11.545], [6.026, 4.061, 12.291], [4.123, 8.696, 12.086], [2.399, 9.418, 19.156], [10.306, 4.366, 9.069], [3.41, 1.91, 11.186], [6.962, 3.122, 18.202], [10.264, 7.419, 13.968], [9.636, 0.408, 18.01], [6.433, 3.025, 14.61], [3.589, 8.195, 18.292], [2.422, 10.149, 14.626], [8.415, 5.754, 12.256]]}, "structure_after_r2SCAN": {"cell_angstrom": [10.5, 10.5, 28.0], "elements": "Si O Si O O O O O O Si O O O O Si Si O Si O Si O O O O Si O Si Si O O Si O O Si Si Si O O O Si O Si O O O Si Si Si Si O O O O O O O O O O O Si Si O O Si O O Si O O O O Hf O O O O O O O O O O O Hf Hf Hf O Hf O O O O O Hf Hf O O Hf O Hf O O O Hf O O O O Hf Hf O O Hf O O O O Hf Hf O O Hf Hf O O Hf O O Hf O O O Hf Hf O O O Hf O Hf O Hf O Li La O O O La Li Li Li O O La O O O La", "tags": "1110101011001010111000011000011000001001101011011110011011100010000111001111212221121112122211122121222212112221222121112112111221111221122122221111111111111111", "positions_angstrom": [[6.143, 3.056, 10.906], [1.971, 2.554, 10.177], [3.736, 0.348, 14.016], [9.895, 1.526, 5.973], [5.662, 6.688, 11.552], [2.95, 8.216, 5.251], [7.054, 5.337, 14.154], [3.954, 6.67, 8.676], [2.658, 6.706, 13.399], [0.914, 0.048, 14.394], [7.539, 0.433, 5.204], [5.524, 9.154, 5.176], [0.414, 5.114, 13.008], [8.316, 4.594, 7.617], [7.279, 0.124, 11.298], [4.426, 3.384, 8.499], [3.789, 1.756, 14.747], [7.166, 4.759, 8.73], [8.634, 0.496, 12.141], [0.412, 2.685, 6.516], [1.203, 8.597, 7.162], [1.874, 0.763, 8.14], [1.94, 2.366, 6.1], [7.029, 6.277, 9.179], [1.086, 6.587, 12.982], [10.326, 4.081, 5.951], [7.068, 9.426, 5.646], [8.041, 10.284, 8.246], [0.317, 2.795, 8.145], [5.707, 8.425, 9.666], [10.168, 1.019, 11.854], [9.375, 7.399, 7.196], [2.1, 6.208, 6.745], [9.219, 7.242, 5.579], [4.06, 9.236, 5.906], [2.875, 1.327, 6.95], [0.497, -0.014, 12.816], [3.12, 4.274, 8.17], [8.546, 5.795, 5.254], [6.626, 7.285, 10.404], [3.774, 0.391, 12.424], [1.636, 7.568, 5.972], [7.691, 10.175, 9.795], [5.764, 4.244, 8.146], [7.339, 3.866, 10.123], [6.041, 4.05, 13.938], [8.265, 1.59, 6.082], [4.248, 8.26, 8.919], [0.373, 6.66, 10.155], [4.718, 3.043, 10.094], [6.487, 1.528, 11.122], [0.289, 7.352, 5.046], [3.415, 0.221, 5.907], [9.816, 5.485, 10.377], [3.241, 8.851, 10.0], [9.588, 9.929, 7.91], [8.024, 7.586, 11.152], [6.467, 9.681, 12.3], [8.06, 1.018, 16.497], [7.849, 1.303, 7.66], [10.303, 8.498, 7.96], [2.657, 5.803, 8.22], [1.47, 5.842, 9.275], [7.112, 9.356, 7.278], [8.732, 4.411, 6.073], [4.313, 8.902, 7.457], [8.168, 8.371, 5.045], [1.058, 1.7, 9.225], [10.3, 2.51, 12.45], [10.452, 8.037, 9.466], [4.19, 2.051, 7.596], [7.878, 3.098, 5.58], [3.213, 5.962, 15.203], [4.64, 4.41, 14.618], [1.374, 5.615, 19.074], [4.961, 7.197, 15.522], [1.436, 3.807, 22.859], [6.763, 6.794, 17.86], [4.937, 3.808, 22.859], [1.437, 9.056, 22.86], [10.189, 1.398, 20.85], [4.922, 5.109, 19.28], [4.902, 9.839, 14.632], [8.437, 9.055, 22.859], [4.473, 9.035, 16.579], [3.556, 3.051, 16.214], [6.88, 6.582, 15.898], [4.938, 9.056, 22.859], [0.504, 3.389, 14.154], [6.688, 9.373, 21.04], [6.686, 1.4, 20.85], [10.188, 9.373, 21.039], [2.222, 2.476, 17.547], [0.001, 0.916, 10.243], [3.254, 1.196, 18.638], [3.186, 7.906, 22.43], [4.934, 6.616, 22.797], [1.593, 0.076, 19.247], [10.188, 2.656, 22.432], [6.18, 9.789, 17.035], [4.938, 5.241, 21.329], [8.439, 3.807, 22.86], [8.44, 6.614, 22.8], [4.939, 1.366, 22.807], [7.881, 2.979, 16.152], [3.187, 4.125, 21.041], [10.374, 8.329, 17.93], [8.123, 8.025, 15.286], [10.188, 4.12, 21.037], [6.688, 2.656, 22.433], [10.188, 7.905, 22.431], [8.574, 5.333, 19.253], [1.437, 6.614, 22.804], [4.939, -0.006, 21.334], [3.182, 6.652, 20.846], [4.976, 0.147, 19.265], [1.438, 1.365, 22.805], [3.132, -0.236, 17.234], [6.779, 4.832, 18.571], [10.354, 7.702, 15.817], [3.189, 1.403, 20.852], [8.246, 0.005, 19.139], [10.123, 6.468, 18.631], [3.187, 2.658, 22.434], [4.876, 2.135, 17.528], [10.435, 9.779, 15.466], [3.294, 6.052, 18.62], [6.689, 4.124, 21.042], [6.688, 6.649, 20.848], [6.636, 0.926, 18.346], [1.805, 7.084, 16.091], [6.78, 4.636, 16.591], [9.506, 3.601, 15.348], [8.439, -0.009, 21.332], [1.437, 5.243, 21.33], [0.931, 1.571, 14.882], [2.119, 4.209, 15.039], [8.438, 1.364, 22.802], [1.439, -0.007, 21.333], [9.548, 6.123, 16.762], [8.44, 5.24, 21.33], [10.191, 6.649, 20.848], [6.687, 7.906, 22.43], [3.189, 9.377, 21.042], [6.572, 8.01, 19.303], [7.341, 10.118, 14.624], [3.646, 5.013, 17.004], [1.111, 7.176, 11.489], [6.02, 3.832, 12.317], [4.171, 8.493, 12.015], [2.671, 9.048, 18.901], [11.123, 4.13, 9.699], [3.348, 1.718, 11.107], [7.439, 2.861, 18.242], [10.551, 7.449, 13.856], [10.199, 0.202, 17.955], [6.703, 2.687, 14.564], [3.861, 7.819, 18.155], [2.416, 9.921, 14.447], [8.421, 5.673, 12.171]]}, "run_times": ["melt and quench of 2 cells with the learned potential PET-MAD, 64 runs (160 atoms): 3,018 to 5,734 s each on 4 vCPUs (AMD EPYC, Intel Xeon).", "r²SCAN relaxation, 128 runs (160 atoms): 147 to 932 s each on 16 vCPUs (AMD EPYC, Intel Xeon).", "HSE06 single point, 4 runs (160 atoms): 391 to 880 s each on 16 vCPUs (AMD EPYC, Intel Xeon)."]}